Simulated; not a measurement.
{"formula": "AuGeSiP3", "space_group": "Cm", "property": "lattice thermal conductivity", "of": {"temperature_K": 300}, "method": {"name": "the phonons' Boltzmann equation with three-phonon, four-phonon and isotope scattering but none by electrons, and wave-like tunnelling between branches, on forces from r²SCAN", "program": "The DFT code, phono3py 4.13 and FourPhonon 1.3, with our own scripts for the force constants", "known_error": "In our test on six metals, against the lattice's part in published calculations that have the electrons' scattering, three came within 15% and three were about 2 to 4 times too high, and four carbides and nitrides that we checked for their high values were 4 to 9 times too high."}, "notes": ["Ge and Si are ordered here on sites with like surroundings, over which a real sample may mix them at random. The conductivity is the ordered model's. Scattering by disorder is left out, so the disordered alloy's may be several times lower, above all where it mixes unlike masses.", "The conductivity is a mean over directions, for the perfect lattice as it is at 0 K, whether or not that survives to this temperature.", "The force constants were fitted to the forces in 244 randomly displaced supercells, without the long-range forces of Born charges, which need a gap.", "In r²SCAN the crystal has no gap, or one of under 0.1 eV. Heat that electrons carry, which is most of a good metal's, is left out, and so is their scattering of phonons. In our test, InAs, InSb and black phosphorus, whose calculated gaps are under 0.1 eV, came within 13% of their measured conductivities. Cu, TiC and θ-TaN came within 15% of the lattice's part in published calculations that have that scattering, but W was 4 times as high. Al was about 2 to 3.5 times as high as published even without it. TiN, HfN, TaC and NbC, which were checked for their high values, were 4 to 9 times as high as published lattice parts.", "The strongest bonds set the cubic forces' share, which says little of a loosely held atom.", "The carriers' medians are weighted by the heat that each mode carries, and that of the free path needn't be the product of the other two. These medians follow whichever modes still carry the heat, so more scattering can raise them.", "Branches are counted from the lowest at each wavevector.", "The phonons' mesh has 2,210 wavevectors, and a listed mode's share of the heat is that of all its equivalent wavevectors together. The modes nearest Γ also stand for the longer waves that the mesh misses, so their shares, and those of the lowest frequencies, depend on the mesh.", "Tunnelling between branches is in the conductivity, and is left out of the shares of the heat and of the medians.", "The grains' walls are taken to scatter every phonon. The values by axis within one grain include tunnelling.", "An element's sites are numbered in the order in which the structure lists them.", "The heat capacity and the diffusivity too are the vibrations' alone.", "The supercells' electrons are smeared by 0.2 eV, which weakens any anomaly that comes from the Fermi surface.", "Wavevectors q are in the reciprocal axes of the conventional cell.", "The values leave out spin–orbit coupling."], "caution": "The crystal's structure or ground state is in some doubt; see the notes after the results.", "structure": {"cell": {"a": 12.633, "b": 3.796, "c": 5.508, "beta": 115.67}, "sites": [["Au", "2a", 0, 0, 0], ["Ge", "2a", 0.3338, 0, 0.3345], ["Si", "2a", 0.664, 0, 0.6634], ["P", "2a", 0.17, 0, 0.9095], ["P", "2a", 0.5036, 0, 0.2789], ["P", "2a", 0.8255, 0, 0.5839]], "relaxed_in": "r²SCAN", "starting_structure": "a calculated one from the Open Quantum Materials Database"}, "values": {"conductivity_W_per_m_K": 7.4, "conductivity_by_axis_W_per_m_K": {"a": 6.0, "b": 10, "c": 5.8}, "principal_conductivities_W_per_m_K": [5.7, 6.4, 10], "isotopically_pure_conductivity_W_per_m_K": 7.5, "conductivity_in_100_nm_grains_W_per_m_K": 3.4, "conductivity_by_axis_within_one_100_nm_grain_W_per_m_K": {"a": 1.8, "b": 6.7, "c": 1.7}, "frequency_below_which_heat_is_carried_in_100_nm_grains_cm-1": {"50%": 82, "90%": 190}, "percent_of_heat_by_the_lowest_three_branches_in_100_nm_grains": 43, "lattice_thermal_diffusivity_mm2_per_s": 4.1, "isochoric_heat_capacity_MJ_per_m3_K": 1.81, "heat_carriers": {"median_free_path_nm": 160, "median_speed_km_per_s": 2.7, "median_lifetime_ps": 61, "percent_of_heat_capacity_that_carries_half_the_heat": 0.33}, "frequency_below_which_heat_is_carried_cm-1": {"50%": 34, "90%": 148}, "percent_of_heat_by_frequency_cm-1": {"0 to 20": 19, "20 to 40": 40, "40 to 60": 12, "60 to 80": 4, "80 to 100": 6, "100 to 120": 4, "120 to 140": 4, "140 to 160": 4, "160 to 180": 3, "180 to 200": 2, "over 200": 4}, "percent_of_heat_by_branch": {"1": 17, "2": 35, "3": 18, "4": 12, "5": 2, "6": 3, "7 to 18": 12}, "modes_that_carry_the_most_heat": [{"branch": 2, "at": "q = (0, 0, 1/13)", "equivalent_wavevectors": 2, "frequency_cm-1": 16, "speed_km_per_s": 3.1, "lifetime_ps": 600, "percent_of_heat": 4.2}, {"branch": 3, "at": "q = (0, 0, 1/13)", "equivalent_wavevectors": 2, "frequency_cm-1": 27, "speed_km_per_s": 5.0, "lifetime_ps": 220, "percent_of_heat": 4.2}, {"branch": 2, "at": "q = (1/5, 0, 0)", "equivalent_wavevectors": 2, "frequency_cm-1": 19, "speed_km_per_s": 3.2, "lifetime_ps": 480, "percent_of_heat": 4.0}, {"branch": 3, "at": "q = (1/5, 0, 0)", "equivalent_wavevectors": 2, "frequency_cm-1": 32, "speed_km_per_s": 4.9, "lifetime_ps": 190, "percent_of_heat": 3.8}, {"branch": 2, "at": "q = (1/5, 0, −1/13)", "equivalent_wavevectors": 2, "frequency_cm-1": 17, "speed_km_per_s": 2.8, "lifetime_ps": 530, "percent_of_heat": 3.5}, {"branch": 3, "at": "q = (1/5, 0, −1/13)", "equivalent_wavevectors": 2, "frequency_cm-1": 31, "speed_km_per_s": 4.8, "lifetime_ps": 160, "percent_of_heat": 3.2}, {"branch": 2, "at": "q = (0, 1/17, 1/13)", "equivalent_wavevectors": 4, "frequency_cm-1": 22, "speed_km_per_s": 3.0, "lifetime_ps": 220, "percent_of_heat": 2.6}, {"branch": 2, "at": "q = (0, 1/17, 0)", "equivalent_wavevectors": 2, "frequency_cm-1": 17, "speed_km_per_s": 3.4, "lifetime_ps": 260, "percent_of_heat": 2.4}], "heat_capacity_weighted_anharmonic_linewidth_percent_of_frequency": 1.4, "cubic_forces_at_classical_thermal_displacements_percent_of_harmonic": 17, "four_phonon_percent_of_heat_carrying_phonons_scattering": 11, "tunnelling_percent_of_conductivity": 1}, "ground_state": {"method": "r²SCAN", "program": "dft", "energy_above_hull_meV_per_atom": 61, "magnetic_order": "none"}, "notes_on_the_results": {"notes": ["The direction of the lowest principal value lies 24° from c.", "The conductivity would be 14% higher without four-phonon scattering, and 2% lower in the relaxation-time approximation.", "Our own correction for the longest sound waves, which phono3py's mesh samples poorly, gives 16% of the conductivity.", "By the fitted force constants, the lowest optical mode at Γ is 45 cm⁻¹, moving the atoms mostly along b, with 42% of its kinetic energy on Au, 26% on Ge and 23% on P (11% on P1 and 11% on P3); and the lowest mode of the waves that double the cell, at the zone-boundary point q = (1, 0, 0), is 32 cm⁻¹, moving the atoms mostly along b, with 92% of its kinetic energy on Au. Under 40 cm⁻¹ the fit can be off by tens of cm⁻¹, and can hide a weak instability. A mode can be low because its atoms are heavy, so these shares needn't show which atom is held most loosely. But a separate calculation by frozen waves gave 34 cm⁻¹ for the lowest optical mode at Γ. So at least one of the two calculations is off there, and the conductivity may be too.", "A separate calculation of its harmonic spectrum, by frozen waves, found no imaginary mode at its own wavevectors.", "The remaining notes are on the crystal's structure and ground state.", "The ground state's bands, in r²SCAN, touch or overlap only slightly, and that functional can close a real gap."]}, "run_times": {"this_property": ["Drawing of randomly displaced supercells: 2 s on 4 vCPUs (AMD EPYC).", "r²SCAN single point, 234 runs: from 5 s (18 atoms, 48 k-points) to 36 s (30 atoms, 96 k-points) on 16 vCPUs (AMD EPYC), summing to 48 min.", "r²SCAN single point, 14 runs (18 atoms, 45 k-points): 19 to 23 s each on 4 vCPUs (AMD EPYC), summing to 4.8 min.", "phono3py and FourPhonon, phonon Boltzmann transport with three-phonon scattering and randomly sampled four-phonon processes, after a fit of force constants to given forces (6 atoms, 2,210 three-phonon q-points): 6.7 min on 16 vCPUs (AMD EPYC).", "Together these used 15 vCPU-hours."]}}